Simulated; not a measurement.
{"formula": "RbBiHgF6", "space_group": "P312", "property": "spin–orbit splittings at the band edges", "method": {"name": "r²SCAN with spin–orbit coupling", "program": "dft", "known_error": "In our tests on 11 semiconductors with no atom heavier than tellurium, r²SCAN's split-off energies were typically 5% under the measured ones (in Carrier and Wei, arXiv:cond-mat/0403409), while its gaps are usually too narrow, and its spin splittings have had only one test against measurement (Sakano et al., arXiv:1205.3005)."}, "notes": ["The bands, and so the gap, were made self-consistent with spin–orbit coupling, with no atom moved.", "Coordinates of k are in the reciprocal axes of the conventional cell.", "The remaining notes are on the crystal's structure and ground state.", "Without spin–orbit coupling, the gap in r²SCAN of a compound of Pb, Bi or Po can be far wider than the real one, as it is in PbTe and Bi₂Te₃.", "With spin–orbit coupling a gap in r²SCAN is usually too narrow, so it needn't be nearer the real one than the gap without."], "structure": {"cell": {"a": 6.251, "c": 5.611}, "sites": [["Rb", "1a", 0, 0, 0], ["Bi", "1d", "1/3", "2/3", 0.5], ["Hg", "1f", "2/3", "1/3", 0.5], ["F", "6l", 0.0061, 0.376, 0.7088]], "relaxed_in": "r²SCAN", "starting_structure": "a calculated one from the Alexandria database"}, "values": {"r²SCAN_gap_without_the_coupling_eV": 3.84, "r²SCAN_gap_with_the_coupling_eV": 3.68, "valence_top_at": "near k = (0.33, 0.33, 0.08)", "conduction_bottom_at": "near k = (0.33, 0.33, 0.08)", "valence_spin_splitting_meV": 23, "conduction_spin_splitting_meV": 180}, "ground_state": {"method": "r²SCAN", "program": "dft", "energy_above_hull_meV_per_atom": 79, "magnetic_order": "none"}, "notes_on_the_results": {"notes": ["Without the coupling, neither edge is a threefold level that lies clear of the other bands, so no split-off energy is given.", "Spins at the valence edge: the band's two branches lie 23 meV apart, with their spins along [0 0 1]. The edge is a valley away from the k-points at which time reversal makes them meet, so it has no linear coefficient. Of such points the band comes nearest to the edge at L, 41 meV lower, near which its branches part by 2αk, with α of 0.10 eV Å along [2 1 0], 0.06 along [0 1 0], and next to nothing at right angles to both.", "Spins at the conduction edge: the band's two branches lie 177 meV apart, with their spins along [0 0 1]. The edge is a valley away from the k-points at which time reversal makes them meet, so it has no linear coefficient. Of such points the band comes nearest to the edge at M, 63 meV higher, near which its branches part by 2αk, with α of 0.36 eV Å roughly along [0 1 0] and next to nothing across it."]}, "run_times": {"this_property": ["r²SCAN+SOC single point with band energies (9 atoms, 4×4×4 k-mesh, with a search for the band edges over many further k-points): 14 s on 16 vCPUs (Intel Xeon)."]}}